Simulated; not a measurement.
{"material": "amorphous SiO₂/largely crystalline HfO₂ with an oxide layer of 75% Sr and 25% Pr", "family": "dipole layers between amorphous silica and largely crystalline hafnia", "design": {"dopant": "Sr", "codopant": "Pr", "share": 25}, "added_cations_1e14_per_cm2": {"Pr": 1.81, "Sr": 5.44}, "method": "Learned potentials made this structure. NEP89 quenched the two films, and PET-MAD relaxed them, and then, with every mass set to 25 u, melted the middle of the stack at 5000 K, held it at 3200 K for 4.5 ps, cooled it to 1400 K in 9 ps and then to 100 K, and relaxed it. r²SCAN in our DFT code at 500 eV (PAW, Γ point, dipole correction) then relaxed it for up to 12 steps, towards 0.12 eV/Å. Atoms tagged 0 stayed where the potentials put them, and those tagged 2 moved as one body. The undoped stacks' and crystalline oxides' values were calculated beforehand in our DFT code, with the same PAW files. A threshold shift is the vacuum step of a blank, which is the same stack with a layer of HfO₂, less this stack's. The learned potential is poor for open 4f shells, so it melted La in place of Pr, and only the DFT relaxation tells the two apart. There Pr is trivalent, with its 4f electrons held in the core, so their levels are left out of the gap.", "check_against_measurements": "This method missed its check: for six elements, differences between mean shifts were 0.32 V off, where 0.25 was allowed and predicting no change gives 0.44. That supports a large change's direction, and not its size. The other quantities are unchecked. No measured shift was compared for Pr. Measured with Sr alone, in other stacks: the most negative of five caps of unknown dose (Kirsch et al., Applied Physics Letters, 2008), whose shifts were 0.25 to 0.6 V in size (Sivasubramani et al., VLSI Symposium 2007).", "limits": "There is no silicon channel, gate metal or fixed charge, and the layer was put at the interface by hand. The potentials have no explicit long-range electrostatics. PET-MAD's energies favour large dipoles more than r²SCAN's do, so it probably exaggerates differences between layers. The slab's free faces can set its gap. The melt's height is fixed by an assumed volume for each oxide, which the added thickness mostly repeats.", "note": "This is one small glass. Its step scatters from glass to glass by 0.6 to 1.2 V, depending on the layer, so only the mean of many is a prediction. A state's shares are as our DFT code divides it among the atoms, and another division would give other shares.", "caution": "Some of these results are doubtful; see the notes after them.", "zero_of_the_shifts": "The blank only adds HfO₂ to HfO₂, which should shift nothing, yet its vacuum step lies 0.26 ± 0.05 V from that of the stack with no layer, for an unknown cause. So the zero of these shifts is unsure by about that much, and those from the blank were mostly more negative than the measured ones.", "threshold_shift_of_all_cells_V": {"mean": -0.888, "standard_error": 0.077, "cells": 127, "mean_from_the_stack_with_no_layer": -0.621}, "r2SCAN": {"vacuum_step_hafnia_less_silica_eV": -1.082, "slab_gap_eV": 4.112, "highest_filled_state_shares": {"O": 0.95, "Si": 0.0, "Hf": 0.02, "Sr": 0.01, "Pr": 0.02}, "lowest_empty_state_shares": {"O": 0.4, "Si": 0.0, "Hf": 0.6, "Sr": 0.0, "Pr": 0.0}, "threshold_shift_V": -0.614, "largest_force_left_eV_per_angstrom": 0.458, "dopants": {"Pr": {"effective_coordination_number": 5.82, "oxygen_bond_angstrom": 2.417, "share_of_its_oxygens_on_Si": 0.36, "share_of_its_oxygens_on_Hf": 0.64}, "Sr": {"effective_coordination_number": 5.02, "oxygen_bond_angstrom": 2.514, "share_of_its_oxygens_on_Si": 0.52, "share_of_its_oxygens_on_Hf": 0.48}}, "Si_O_Si_bridges": 45, "oxygens_on_one_Si": 7, "O_O_bonds": 0}, "structure_from_the_learned_potentials": {"cell_angstrom": [10.5, 10.5, 29.0], "elements": "O O O O O Si Si O O O O O O O Si O O Si O O O Si Si Si Si O O Si O O O Si O Si O O O O O O O Si O O O Si O Si O O Si Si O O Si O Si O O Si Si O O O Si O Si O O Si O Si O O O O Hf Hf O Hf Hf O O O O O O O O Hf O O Hf Hf O Hf O Hf Hf O O O Hf O Hf Hf O Hf O Hf O O O O Hf O Hf Hf O Hf O Hf O Hf O O O O O O O O O O O O O O O Hf Hf Hf O O Sr O O Pr O Sr O O O O Pr Sr O Sr Sr Sr O", "tags": "00010000110000011110000101110100111110010010011010111110110100111001111021121221221111122221212221111121122211212212122211121112221211222121211211111111111111111", "positions_angstrom": [[8.595, 2.858, 5.244], [7.49, 2.323, 7.554], [4.572, 2.184, 7.838], [5.18, 6.902, 10.772], [8.938, 7.068, 8.495], [7.246, 3.088, 6.145], [4.482, 1.883, 6.249], [7.182, 4.684, 6.427], [9.499, 3.282, 14.056], [4.665, 0.334, 9.614], [0.291, 10.341, 7.908], [3.583, 8.041, 5.792], [9.866, 8.601, 6.202], [5.073, 6.066, 6.356], [10.054, 2.414, 5.846], [7.388, 3.284, 12.535], [10.013, 4.226, 11.716], [4.744, 1.954, 9.424], [3.416, 2.612, 10.072], [5.875, 2.416, 5.565], [7.478, 7.368, 6.394], [3.532, 6.531, 6.396], [8.811, 2.454, 8.476], [3.332, 8.572, 12.336], [6.568, 6.095, 6.931], [9.045, 3.765, 9.4], [2.054, 0.399, 9.959], [3.568, 2.488, 13.254], [2.935, 6.519, 7.917], [3.302, 5.218, 10.108], [10.207, 0.818, 5.508], [3.209, 9.513, 6.38], [5.057, 2.438, 12.573], [9.094, 7.645, 10.075], [2.339, 1.847, 12.274], [2.981, 3.879, 13.839], [8.978, 1.131, 9.408], [2.65, 5.409, 5.582], [6.499, 6.269, 8.552], [5.943, 2.72, 10.191], [4.184, 0.282, 6.004], [2.167, 3.931, 6.123], [0.824, 2.685, 10.208], [8.343, 9.506, 8.021], [10.048, 2.59, 7.456], [6.554, 6.327, 10.13], [3.631, 1.486, 14.535], [9.527, 10.202, 8.918], [6.903, 4.939, 10.83], [0.786, 3.398, 5.42], [4.025, 5.91, 11.36], [2.123, 1.865, 10.646], [9.752, 9.138, 10.105], [3.354, 8.839, 10.706], [10.454, 4.051, 10.168], [2.064, 4.099, 7.758], [3.304, 9.922, 9.517], [4.688, 8.761, 13.217], [1.741, 9.798, 5.784], [6.014, 3.612, 11.615], [8.673, 8.107, 7.226], [3.147, 9.31, 7.982], [7.554, 7.535, 10.598], [8.605, 8.112, 13.491], [9.585, 6.965, 12.909], [3.262, 2.797, 5.718], [2.335, 5.307, 8.828], [0.427, 6.843, 13.763], [9.887, 6.926, 11.29], [8.817, 4.018, 12.797], [3.153, 6.849, 12.353], [0.245, 10.005, 6.318], [3.964, 2.676, 23.689], [4.715, 2.684, 19.881], [4.905, 4.67, 18.02], [1.523, 2.676, 23.75], [8.857, 0.953, 19.641], [2.672, 4.425, 23.324], [9.172, 7.925, 21.736], [1.014, 9.841, 18.252], [0.084, 6.174, 22.226], [9.213, 9.68, 23.686], [5.094, 6.203, 20.106], [2.619, 6.47, 19.17], [5.153, 7.957, 18.007], [5.122, 9.673, 20.1], [1.394, 9.571, 16.325], [9.212, 2.68, 23.688], [6.771, 2.677, 23.743], [2.671, 0.925, 23.323], [6.452, 0.928, 21.925], [2.671, 9.415, 19.329], [7.918, 4.427, 23.317], [3.712, 4.687, 19.585], [1.523, 9.674, 23.749], [0.086, 2.677, 22.22], [9.175, 0.933, 21.732], [0.773, 2.598, 18.068], [3.828, 0.733, 19.582], [9.995, 6.019, 16.302], [2.14, 5.801, 16.358], [10.133, 0.844, 17.994], [2.672, 7.924, 23.326], [4.998, 0.771, 17.992], [0.845, 5.924, 17.929], [5.334, 6.178, 22.216], [6.448, 4.428, 21.926], [7.919, 7.926, 23.318], [6.111, 2.755, 16.279], [6.26, 2.626, 18.273], [3.924, 0.928, 21.738], [2.166, 1.217, 18.592], [6.772, 6.178, 23.741], [3.965, 9.68, 23.695], [9.069, 7.904, 19.63], [3.923, 7.931, 21.739], [3.959, 7.908, 19.621], [7.921, 0.928, 23.315], [1.2, 0.926, 21.934], [0.087, 9.675, 22.219], [10.34, 6.099, 20.01], [8.824, 4.41, 19.672], [2.139, 4.032, 18.558], [5.334, 2.677, 22.217], [7.41, 4.361, 18.128], [10.05, 4.259, 18.046], [0.048, 7.943, 18.117], [1.198, 4.428, 21.938], [1.525, 6.175, 23.756], [3.968, 6.178, 23.692], [7.853, 9.662, 19.721], [6.773, 9.678, 23.744], [7.791, 7.939, 17.996], [10.368, 9.697, 20.085], [9.169, 4.433, 21.733], [3.921, 4.431, 21.736], [9.213, 6.176, 23.697], [10.3, 2.626, 20.063], [1.2, 7.921, 21.937], [6.529, 9.708, 18.056], [5.334, 9.678, 22.22], [6.458, 6.247, 18.071], [7.688, 2.674, 19.941], [6.45, 7.928, 21.927], [3.657, 3.54, 16.228], [4.889, 4.795, 12.161], [6.95, 9.618, 16.124], [0.917, 4.718, 14.613], [1.18, 2.737, 16.13], [8.148, 4.238, 15.907], [2.134, 9.237, 13.158], [8.576, 5.602, 13.261], [6.92, 6.329, 16.095], [7.802, 6.219, 19.73], [8.854, 7.963, 15.946], [1.332, 0.676, 14.499], [7.513, 1.051, 18.063], [2.615, 7.896, 15.162], [5.947, 0.836, 14.733], [6.388, 7.126, 13.3], [0.836, 5.282, 9.557]]}, "structure_after_r2SCAN": {"cell_angstrom": [10.5, 10.5, 29.0], "elements": "O O O O O Si Si O O O O O O O Si O O Si O O O Si Si Si Si O O Si O O O Si O Si O O O O O O O Si O O O Si O Si O O Si Si O O Si O Si O O Si Si O O O Si O Si O O Si O Si O O O O Hf Hf O Hf Hf O O O O O O O O Hf O O Hf Hf O Hf O Hf Hf O O O Hf O Hf Hf O Hf O Hf O O O O Hf O Hf Hf O Hf O Hf O Hf O O O O O O O O O O O O O O O Hf Hf Hf O O Sr O O Pr O Sr O O O O Pr Sr O Sr Sr Sr O", "tags": "00010000110000011110000101110100111110010010011010111110110100111001111021121221221111122221212221111121122211212212122211121112221211222121211211111111111111111", "positions_angstrom": [[8.595, 2.858, 5.244], [7.49, 2.323, 7.554], [4.572, 2.184, 7.838], [5.141, 6.887, 10.707], [8.938, 7.068, 8.495], [7.246, 3.088, 6.145], [4.482, 1.883, 6.249], [7.182, 4.684, 6.427], [9.429, 2.979, 13.825], [4.644, 0.318, 9.641], [0.291, 10.341, 7.908], [3.583, 8.041, 5.792], [9.866, 8.601, 6.202], [5.073, 6.066, 6.356], [10.054, 2.414, 5.846], [7.323, 3.164, 12.425], [10.028, 4.156, 11.644], [4.72, 1.931, 9.412], [3.382, 2.608, 10.021], [5.875, 2.416, 5.565], [7.478, 7.368, 6.394], [3.532, 6.531, 6.396], [8.811, 2.454, 8.476], [3.39, 8.56, 12.289], [6.568, 6.095, 6.931], [9.012, 3.798, 9.352], [2.021, 0.382, 9.845], [3.461, 2.339, 13.096], [2.935, 6.519, 7.917], [3.224, 5.227, 10.163], [10.207, 0.818, 5.508], [3.209, 9.513, 6.38], [4.945, 2.362, 12.414], [9.07, 7.64, 10.067], [2.196, 1.756, 12.133], [2.891, 3.728, 13.699], [8.98, 1.133, 9.414], [2.65, 5.409, 5.582], [6.499, 6.269, 8.552], [5.93, 2.725, 10.108], [4.184, 0.282, 6.004], [2.167, 3.931, 6.123], [0.794, 2.69, 10.037], [8.343, 9.506, 8.021], [10.048, 2.59, 7.456], [6.545, 6.332, 10.141], [3.494, 1.264, 14.311], [9.527, 10.202, 8.918], [6.88, 4.921, 10.805], [0.786, 3.398, 5.42], [4.057, 5.892, 11.374], [2.062, 1.85, 10.512], [9.745, 9.132, 10.109], [3.285, 8.794, 10.663], [10.443, 4.065, 10.08], [2.064, 4.099, 7.758], [3.292, 9.905, 9.502], [4.788, 8.928, 13.034], [1.741, 9.798, 5.784], [5.961, 3.583, 11.548], [8.673, 8.107, 7.226], [3.147, 9.31, 7.982], [7.539, 7.548, 10.581], [8.633, 7.935, 13.484], [9.535, 6.767, 12.84], [3.262, 2.797, 5.718], [2.335, 5.307, 8.828], [0.386, 6.592, 13.694], [9.859, 6.843, 11.236], [8.768, 3.858, 12.643], [3.28, 6.842, 12.443], [0.245, 10.005, 6.318], [3.772, 2.112, 23.428], [4.546, 2.102, 19.597], [4.77, 4.123, 17.808], [1.33, 2.111, 23.489], [8.658, 0.408, 19.37], [2.48, 3.861, 23.063], [8.98, 7.36, 21.474], [0.808, 9.346, 18.033], [-0.109, 5.61, 21.964], [9.021, 9.116, 23.425], [4.938, 5.649, 19.856], [2.462, 5.9, 18.989], [5.025, 7.41, 17.758], [4.921, 9.11, 19.863], [0.779, 9.038, 16.018], [9.02, 2.115, 23.427], [6.579, 2.113, 23.482], [2.479, 0.36, 23.062], [6.26, 0.363, 21.664], [2.573, 8.826, 18.828], [7.726, 3.862, 23.056], [3.563, 4.13, 19.355], [1.33, 9.109, 23.487], [-0.107, 2.112, 21.958], [8.982, 0.369, 21.471], [0.603, 2.086, 17.814], [3.68, 0.162, 19.28], [9.863, 5.531, 16.097], [2.02, 5.374, 16.198], [9.937, 0.354, 17.733], [2.479, 7.359, 23.064], [4.832, 0.165, 17.693], [0.717, 5.381, 17.755], [5.141, 5.613, 21.954], [6.256, 3.863, 21.665], [7.726, 7.362, 23.056], [5.933, 2.238, 16.029], [6.099, 2.072, 17.989], [3.732, 0.363, 21.477], [1.971, 0.662, 18.35], [6.58, 5.613, 23.48], [3.773, 9.115, 23.434], [8.884, 7.337, 19.364], [3.731, 7.367, 21.477], [3.815, 7.35, 19.368], [7.729, 0.363, 23.054], [1.008, 0.362, 21.673], [-0.105, 9.11, 21.958], [10.166, 5.531, 19.774], [8.656, 3.851, 19.406], [1.99, 3.49, 18.322], [5.142, 2.112, 21.955], [7.275, 3.801, 17.851], [9.902, 3.735, 17.808], [-0.046, 7.392, 17.95], [1.006, 3.863, 21.677], [1.332, 5.61, 23.495], [3.775, 5.613, 23.431], [7.681, 9.089, 19.419], [6.58, 9.113, 23.482], [7.71, 7.385, 17.657], [10.211, 9.179, 19.809], [8.977, 3.868, 21.472], [3.728, 3.866, 21.474], [9.021, 5.612, 23.436], [10.117, 2.079, 19.805], [1.008, 7.357, 21.676], [6.396, 9.122, 17.688], [5.141, 9.113, 21.959], [6.297, 5.69, 17.794], [7.5, 2.108, 19.666], [6.257, 7.364, 21.665], [3.505, 3.161, 16.016], [4.889, 4.758, 12.159], [6.765, 8.993, 15.747], [0.758, 4.345, 14.451], [1.036, 2.324, 15.891], [7.879, 3.755, 15.587], [2.146, 9.102, 13.126], [8.542, 5.418, 13.187], [6.558, 5.725, 15.854], [7.641, 5.678, 19.459], [9.145, 7.664, 15.817], [1.145, 0.43, 14.266], [7.344, 0.478, 17.758], [2.326, 7.48, 14.921], [5.741, 0.393, 14.389], [6.315, 7.157, 13.798], [0.804, 5.314, 9.492]]}, "notes_on_the_results": {"known_limit": "Where our DFT code holds a lanthanide's 4f shell in the core, it uses pslibrary's PAW files with an added f projector. That projector was set by agreement with VASP, so a repeat in VASP isn't wholly independent. "}, "run_times": ["melt and quench of 2 cells with the learned potential PET-MAD, 64 runs (161 atoms): 2,069 to 5,123 s each on 4 vCPUs (AMD EPYC, Intel Xeon).", "r²SCAN relaxation in our DFT code, 127 runs (161 atoms): 134 to 1,292 s each on 16 vCPUs (AMD EPYC, Intel Xeon).", "HSE06 single point in our DFT code, 4 runs (161 atoms): 418 to 782 s each on 16 vCPUs (AMD EPYC, Intel Xeon)."]}